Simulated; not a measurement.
{"material": "amorphous SiO₂/largely crystalline HfO₂ with an oxide layer of 75% Nd and 25% Mo", "family": "dipole layers between amorphous silica and largely crystalline hafnia", "design": {"dopant": "Nd", "codopant": "Mo", "share": 25}, "added_cations_1e14_per_cm2": {"Mo": 1.81, "Nd": 5.44}, "method": "Learned potentials made this structure. NEP89 quenched the two films, and PET-MAD relaxed them, and then, with every mass set to 25 u, melted the middle of the stack at 5000 K, held it at 3200 K for 4.5 ps, cooled it to 1400 K in 9 ps and then to 100 K, and relaxed it. r²SCAN in our DFT code at 500 eV (PAW, Γ point, dipole correction) then relaxed it for up to 12 steps, towards 0.12 eV/Å. Atoms tagged 0 stayed where the potentials put them, and those tagged 2 moved as one body. The undoped stacks' and crystalline oxides' values were calculated beforehand in our DFT code, with the same PAW files. A threshold shift is the vacuum step of a blank, which is the same stack with a layer of HfO₂, less this stack's. The learned potential is poor for open 4f shells, so it melted La in place of Nd, and only the DFT relaxation tells the two apart. There Nd is trivalent, with its 4f electrons held in the core, so their levels are left out of the gap.", "check_against_measurements": "This method missed its check: for six elements, differences between mean shifts were 0.32 V off, where 0.25 was allowed and predicting no change gives 0.44. That supports a large change's direction, and not its size. The other quantities are unchecked. No measured shift was compared for Mo. No measured shift was compared for Nd.", "limits": "There is no silicon channel, gate metal or fixed charge, and the layer was put at the interface by hand. The potentials have no explicit long-range electrostatics. PET-MAD's energies favour large dipoles more than r²SCAN's do, so it probably exaggerates differences between layers. The slab's free faces can set its gap. The melt's height is fixed by an assumed volume for each oxide, which the added thickness mostly repeats.", "note": "This is one small glass. Its step scatters from glass to glass by 0.6 to 1.2 V, depending on the layer, so only the mean of many is a prediction. A state's shares are as our DFT code divides it among the atoms, and another division would give other shares.", "caution": "Some of these results are doubtful; see the notes after them.", "zero_of_the_shifts": "The blank only adds HfO₂ to HfO₂, which should shift nothing, yet its vacuum step lies 0.26 ± 0.05 V from that of the stack with no layer, for an unknown cause. So the zero of these shifts is unsure by about that much, and those from the blank were mostly more negative than the measured ones.", "threshold_shift_of_all_cells_V": {"mean": -0.444, "standard_error": 0.076, "cells": 126, "mean_from_the_stack_with_no_layer": -0.181}, "r2SCAN": {"vacuum_step_hafnia_less_silica_eV": -2.384, "slab_gap_eV": 2.325, "highest_filled_state_shares": {"O": 0.94, "Si": 0.03, "Hf": 0.0, "Mo": 0.0, "Nd": 0.03}, "lowest_empty_state_shares": {"O": 0.37, "Si": 0.01, "Hf": 0.01, "Mo": 0.58, "Nd": 0.03}, "threshold_shift_V": 0.523, "largest_force_left_eV_per_angstrom": 0.087, "dopants": {"Mo": {"effective_coordination_number": 4.5, "oxygen_bond_angstrom": 1.826, "share_of_its_oxygens_on_Si": 0.3, "share_of_its_oxygens_on_Hf": 0.3}, "Nd": {"effective_coordination_number": 5.31, "oxygen_bond_angstrom": 2.374, "share_of_its_oxygens_on_Si": 0.38, "share_of_its_oxygens_on_Hf": 0.52}}, "Si_O_Si_bridges": 41, "oxygens_on_one_Si": 14, "O_O_bonds": 0}, "structure_from_the_learned_potentials": {"cell_angstrom": [10.5, 10.5, 30.0], "elements": "O O O O Si O Si O O O O O Si O O Si Si Si O Si Si O O O Si O Si O O Si O O O Si O O O O O Si Si O O Si O O O O O Si Si O O O O O O Si Si O Si O O O Si Si O O Si O O Si O Hf Hf O O O O O O O O O O O O Hf O O Hf Hf O O O Hf Hf O O Hf O Hf Hf O Hf Hf Hf Hf O O Hf O Hf O O O O O O O O O O Hf O O O O Hf Hf Hf Hf O O O O Hf O Hf O O Hf O O O Mo O Nd O O Nd O Nd O Nd O Nd Mo O O Nd O O O O O O", "tags": "01001111001000010100011011110001001000001110110010001011111100011010110121211222221112211222122211121112112111222212111121112122211212222221211111111111111111111111111", "positions_angstrom": [[7.958, 3.794, 7.833], [6.165, 8.738, 10.282], [5.118, 6.359, 5.533], [9.864, 5.05, 6.282], [2.92, 9.653, 9.79], [0.904, 2.89, 10.035], [3.15, 4.207, 11.142], [4.552, 4.723, 11.721], [9.252, 0.925, 7.985], [0.346, 1.408, 5.852], [5.52, 6.33, 13.665], [6.62, 9.999, 7.847], [1.799, 3.466, 8.796], [5.679, 4.941, 7.622], [5.818, 0.955, 5.674], [8.152, 5.852, 11.832], [1.825, 1.175, 6.529], [9.677, 0.01, 14.657], [1.164, 7.209, 6.74], [4.845, 2.131, 6.225], [5.746, 4.946, 5.989], [6.514, 3.316, 9.89], [5.16, 3.728, 14.118], [1.703, 10.051, 6.535], [1.645, 1.854, 11.044], [6.538, 8.664, 14.275], [6.919, 7.14, 13.969], [7.866, 6.322, 15.006], [5.318, 7.782, 7.863], [0.31, 5.913, 7.314], [3.46, 8.271, 6.188], [2.823, 2.705, 11.846], [8.858, 8.914, 9.014], [5.643, 9.071, 8.796], [3.179, 8.842, 11.167], [2.117, 8.838, 8.613], [7.311, 4.863, 5.524], [4.976, 3.59, 5.473], [1.847, 2.175, 7.817], [2.095, 8.552, 7.015], [9.346, 7.447, 9.619], [9.006, 0.561, 13.265], [7.417, 0.756, 9.805], [9.296, 1.217, 6.355], [7.019, 4.756, 12.284], [3.206, 3.866, 9.533], [4.357, 10.012, 9.114], [9.771, 6.56, 8.339], [8.294, 6.35, 10.31], [6.4, 3.652, 8.306], [5.002, 7.804, 6.263], [8.697, 2.614, 5.779], [10.499, 7.718, 10.695], [8.28, 0.032, 5.806], [9.753, 0.249, 10.584], [5.939, 1.45, 11.784], [10.02, 8.958, 14.255], [8.776, 0.031, 9.269], [7.029, 2.026, 10.756], [2.057, 5.3, 11.498], [6.719, 10.214, 6.21], [3.318, 1.574, 5.951], [5.481, 2.404, 7.735], [0.592, 1.581, 12.25], [9.534, 1.204, 11.882], [8.514, 4.124, 6.337], [2.226, 0.569, 10.269], [6.064, 8.851, 5.585], [5.535, 4.824, 12.982], [7.11, 7.842, 17.362], [1.253, 4.799, 8.046], [0.316, 7.821, 15.079], [6.2, 2.616, 22.703], [6.564, 9.88, 15.947], [7.664, 2.614, 24.096], [5.244, 9.65, 18.977], [7.887, 0.605, 19.939], [0.946, 6.117, 22.707], [0.947, 9.621, 22.703], [0.949, 2.62, 22.713], [8.922, 9.63, 22.506], [3.71, 7.87, 24.462], [4.888, 0.946, 20.875], [0.941, 3.806, 14.039], [10.171, 7.612, 16.533], [6.517, 4.362, 24.525], [3.674, 9.631, 22.507], [9.175, 9.643, 20.386], [4.749, 2.669, 18.728], [3.709, 4.368, 24.473], [5.086, 7.865, 22.997], [7.669, 6.114, 24.095], [7.134, 5.845, 19.711], [1.272, 7.869, 24.515], [8.925, 2.618, 22.514], [5.08, 0.867, 22.995], [5.903, 4.424, 18.946], [7.026, 4.618, 17.211], [10.163, 9.576, 18.68], [10.331, 0.87, 22.998], [10.216, 0.915, 20.897], [6.1, 7.723, 19.18], [3.671, 9.67, 20.335], [6.522, 7.865, 24.522], [0.758, 7.879, 18.336], [6.136, 1.122, 19.166], [7.669, 9.618, 24.092], [3.46, 2.592, 20.318], [2.584, 0.819, 19.698], [1.742, 3.136, 16.71], [2.419, 6.117, 24.092], [6.196, 9.616, 22.707], [2.417, 2.618, 24.101], [8.956, 4.369, 24.469], [9.782, 4.412, 20.841], [1.265, 0.867, 24.525], [4.846, 6.17, 18.658], [9.676, 6.212, 18.57], [2.3, 8.37, 19.691], [4.725, 4.285, 20.786], [8.956, 0.866, 24.471], [10.269, 7.797, 20.812], [2.086, 3.824, 19.58], [8.921, 6.264, 20.44], [6.514, 0.867, 24.521], [7.763, 8.177, 20.244], [3.707, 0.87, 24.469], [1.268, 4.371, 24.527], [10.334, 7.87, 22.994], [9.064, 2.53, 20.299], [8.283, 6.203, 16.96], [10.333, 4.366, 23.001], [1.828, 9.161, 17.138], [8.924, 6.12, 22.51], [8.961, 7.871, 24.463], [3.676, 6.114, 22.509], [2.418, 9.621, 24.091], [3.674, 2.622, 22.515], [5.081, 4.363, 23.001], [10.086, 2.788, 18.589], [6.198, 6.113, 22.71], [0.812, 4.326, 17.905], [4.802, 7.903, 20.85], [0.27, 6.473, 14.208], [1.754, 6.109, 18.155], [9.968, 4.651, 14.282], [6.509, 0.984, 17.252], [0.998, 0.918, 17.793], [0.505, 0.74, 15.249], [9.928, 4.898, 16.198], [5.442, 9.799, 12.145], [8.476, 2.371, 11.492], [6.762, 2.644, 15.431], [7.196, 2.977, 19.668], [1.553, 7.344, 12.132], [9.504, 5.203, 12.508], [2.606, 2.204, 14.592], [3.0, 9.589, 15.664], [1.906, 8.189, 14.837], [4.546, 8.929, 16.104], [3.066, 6.099, 20.189], [5.836, 0.704, 14.732], [3.044, 0.756, 16.415], [7.775, 7.236, 12.602], [3.161, 10.34, 14.022], [8.464, 0.034, 15.729], [8.736, 3.397, 14.363]]}, "structure_after_r2SCAN": {"cell_angstrom": [10.5, 10.5, 30.0], "elements": "O O O O Si O Si O O O O O Si O O Si Si Si O Si Si O O O Si O Si O O Si O O O Si O O O O O Si Si O O Si O O O O O Si Si O O O O O O Si Si O Si O O O Si Si O O Si O O Si O Hf Hf O O O O O O O O O O O O Hf O O Hf Hf O O O Hf Hf O O Hf O Hf Hf O Hf Hf Hf Hf O O Hf O Hf O O O O O O O O O O Hf O O O O Hf Hf Hf Hf O O O O Hf O Hf O O Hf O O O Mo O Nd O O Nd O Nd O Nd O Nd Mo O O Nd O O O O O O", "tags": "01001111001000010100011011110001001000001110110010001011111100011010110121211222221112211222122211121112112111222212111121112122211212222221211111111111111111111111111", "positions_angstrom": [[7.958, 3.794, 7.833], [6.167, 8.784, 10.286], [5.118, 6.359, 5.533], [9.864, 5.05, 6.282], [2.929, 9.654, 9.784], [0.888, 2.887, 10.023], [3.089, 4.253, 11.106], [4.451, 4.866, 11.664], [9.252, 0.925, 7.985], [0.346, 1.408, 5.852], [5.496, 6.263, 13.714], [6.62, 9.999, 7.847], [1.799, 3.466, 8.796], [5.679, 4.941, 7.622], [5.818, 0.955, 5.674], [8.004, 5.871, 11.686], [1.825, 1.175, 6.529], [9.732, 0.048, 14.538], [1.164, 7.209, 6.74], [4.845, 2.131, 6.225], [5.746, 4.946, 5.989], [6.503, 3.349, 9.887], [5.027, 3.681, 13.969], [1.703, 10.051, 6.535], [1.651, 1.858, 11.015], [6.466, 8.637, 14.176], [6.872, 7.136, 13.846], [7.988, 6.426, 14.8], [5.318, 7.782, 7.863], [0.31, 5.913, 7.314], [3.46, 8.271, 6.188], [2.795, 2.747, 11.836], [8.858, 8.914, 9.014], [5.643, 9.071, 8.796], [3.163, 8.848, 11.169], [2.117, 8.838, 8.613], [7.311, 4.863, 5.524], [4.976, 3.59, 5.473], [1.847, 2.175, 7.817], [2.095, 8.552, 7.015], [9.287, 7.434, 9.595], [8.967, 0.646, 13.226], [7.426, 0.786, 9.788], [9.296, 1.217, 6.355], [6.923, 4.748, 12.198], [3.206, 3.854, 9.519], [4.357, 10.012, 9.114], [9.771, 6.56, 8.339], [8.171, 6.335, 10.166], [6.4, 3.652, 8.306], [5.002, 7.804, 6.263], [8.697, 2.614, 5.779], [10.376, 7.684, 10.73], [8.28, 0.032, 5.806], [9.756, 0.264, 10.567], [5.949, 1.504, 11.756], [10.324, 9.121, 14.003], [8.765, 0.029, 9.258], [7.036, 2.056, 10.726], [1.94, 5.295, 11.408], [6.719, 10.214, 6.21], [3.318, 1.574, 5.951], [5.481, 2.404, 7.735], [0.604, 1.584, 12.236], [9.53, 1.246, 11.834], [8.514, 4.124, 6.337], [2.239, 0.576, 10.259], [6.064, 8.851, 5.585], [5.45, 4.827, 12.912], [7.083, 8.025, 17.105], [1.253, 4.799, 8.046], [0.457, 7.927, 14.906], [6.109, 2.878, 22.43], [6.648, 9.879, 15.81], [7.574, 2.876, 23.823], [5.194, 9.886, 18.722], [7.804, 0.856, 19.682], [0.856, 6.378, 22.433], [0.857, 9.883, 22.43], [0.859, 2.881, 22.44], [8.832, 9.891, 22.232], [3.62, 8.132, 24.189], [4.841, 1.196, 20.604], [0.785, 3.925, 13.886], [10.22, 7.818, 16.317], [6.426, 4.624, 24.252], [3.584, 9.892, 22.234], [9.097, 9.904, 20.11], [4.691, 2.897, 18.434], [3.619, 4.63, 24.2], [4.996, 8.126, 22.724], [7.579, 6.375, 23.822], [7.102, 6.082, 19.327], [1.182, 8.131, 24.242], [8.835, 2.879, 22.241], [4.99, 1.128, 22.722], [5.844, 4.643, 18.617], [6.954, 4.782, 16.912], [10.13, 9.843, 18.444], [10.24, 1.131, 22.725], [10.131, 1.162, 20.644], [6.03, 7.95, 18.907], [3.616, 9.908, 20.07], [6.432, 8.126, 24.248], [0.708, 8.108, 18.148], [6.074, 1.357, 18.861], [7.579, 9.88, 23.819], [3.43, 2.844, 20.057], [2.543, 1.062, 19.431], [1.691, 3.299, 16.533], [2.329, 6.378, 23.819], [6.106, 9.878, 22.434], [2.327, 2.88, 23.827], [8.866, 4.63, 24.196], [9.68, 4.663, 20.577], [1.175, 1.128, 24.251], [4.778, 6.401, 18.374], [9.634, 6.473, 18.354], [2.261, 8.57, 19.514], [4.686, 4.533, 20.51], [8.866, 1.128, 24.197], [10.186, 8.061, 20.55], [2.062, 4.1, 19.403], [8.831, 6.532, 20.182], [6.423, 1.128, 24.248], [7.684, 8.415, 19.982], [3.617, 1.131, 24.196], [1.178, 4.632, 24.254], [10.244, 8.131, 22.72], [8.985, 2.773, 20.035], [8.25, 6.325, 16.784], [10.243, 4.628, 22.728], [1.826, 9.39, 16.985], [8.833, 6.381, 22.236], [8.871, 8.132, 24.189], [3.586, 6.376, 22.236], [2.328, 9.883, 23.817], [3.584, 2.883, 22.242], [4.991, 4.625, 22.727], [10.083, 2.972, 18.38], [6.108, 6.374, 22.437], [0.784, 4.52, 17.697], [4.757, 8.134, 20.582], [0.335, 6.582, 14.037], [1.691, 6.331, 17.978], [9.844, 4.815, 14.153], [6.517, 1.125, 16.964], [1.004, 1.124, 17.581], [0.447, 0.949, 15.137], [9.907, 5.092, 16.092], [5.439, 9.874, 12.17], [8.496, 2.428, 11.441], [6.658, 2.615, 15.096], [7.133, 3.213, 19.36], [1.542, 7.355, 12.017], [9.37, 5.294, 12.402], [2.308, 2.245, 14.386], [3.056, 9.733, 15.538], [2.074, 8.208, 14.79], [4.591, 9.1, 16.06], [3.073, 6.33, 19.894], [6.007, 0.603, 14.427], [3.023, 0.938, 16.224], [7.583, 7.258, 12.411], [3.185, 10.429, 13.875], [8.585, -0.168, 15.643], [8.629, 3.559, 14.35]]}, "notes_on_the_results": {"known_limit": "Where our DFT code holds a lanthanide's 4f shell in the core, it uses pslibrary's PAW files with an added f projector. That projector was set by agreement with VASP, so a repeat in VASP isn't wholly independent. "}, "run_times": ["melt and quench of 2 cells with the learned potential PET-MAD, 64 runs (167 atoms): 3,159 to 6,174 s each on 4 vCPUs (AMD EPYC).", "r²SCAN relaxation in our DFT code, 128 runs (167 atoms): 173 to 892 s each on 16 vCPUs (AMD EPYC, Intel Xeon).", "HSE06 single point in our DFT code, 4 runs (167 atoms): 528 to 905 s each on 16 vCPUs (AMD EPYC)."]}